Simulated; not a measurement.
{"formula": "Bi6FeTi4O18", "space_group": "Fmm2", "property": "refractive index and optical absorption", "method": {"name": "r²SCAN+U by independent particles, moved to HSE06's gap, without excitons, local fields, phonons or spin–orbit coupling", "program": "dft", "known_error": "We have no test on magnets, and in our tests on 54 other crystals with direct gaps over 1.2 eV, it missed the refractive index measured below the gap by 3% on average."}, "notes": ["In a magnet one shift for all transitions is crude, and those within an ion's own shell, which colour many such crystals, are missing. With Bi, spin–orbit coupling could lower the edge by anything from almost nothing to about 1.2 eV, and no value from this spectrum is corrected for that. If p, d or f levels of Bi form a band edge, spin–orbit coupling mixes them, which can brighten a weak or forbidden transition, though not one that parity forbids, and can shrink the spread between polarisations.", "Spin–orbit coupling, which is left out, may change the gap and this spectrum.", "The onsets share the error of HSE06's gap. In our tests on 44 magnetic insulators of 3d metals, HSE06 missed the measured gap, mostly an edge of absorption, by 0.7 eV on average, and was usually too wide.", "The remaining notes are on the crystal's structure and ground state.", "The ground state's band edges weren't searched for again with spin–orbit coupling, so its gap with that may be too wide. The ground state's two gaps alone don't show whether spin–orbit coupling has inverted the bands.", "In our tests on oxides, the gap in r²SCAN with a U missed measured ones by 0.5 eV on average, and was about as often too wide as too narrow.", "With spin–orbit coupling a gap in r²SCAN+U is usually too narrow, unless the bands are inverted, so it needn't be nearer the real one than the gap without.", "r²SCAN+U can choose the wrong magnetic order, or give one to a crystal that really has none."], "caution": "Some of these results are doubtful; see the notes after them.", "values": {"refractive_index_at_long_wavelengths": 2.42, "electronic_permittivity": 5.84, "refractive_index_at_589_nm": 2.54, "refractive_index_at_589_nm_by_polarisation": {"along a": 2.58, "along b": 2.58, "along c": 2.46}, "birefringence_at_long_wavelengths": 0.119, "birefringence_at_589_nm": 0.127, "abbe_number": null, "onset_of_direct_absorption_at_1_per_μm_eV": 2.54, "onset_above_band_gap_eV": 1.43, "onset_of_direct_absorption_at_10_per_μm_eV": 4.18, "direct_absorption_at_589_nm_per_μm": 0.51, "efficiency_of_an_ideal_solar_cell_0.5_μm_thick_by_direct_absorption_percent": 6.7}, "structure": {"cell": {"a": 5.592, "b": 48.199, "c": 5.743}, "sites": [["Bi", "8c", 0, 0.0374, 0], ["Bi", "8c", 0, 0.1266, 0.0113], ["Bi", "8c", 0, 0.2244, 0.9596], ["Fe", "4a", 0, 0, 0.5762], ["Ti", "8c", 0, 0.083, 0.5701], ["Ti", "8c", 0, 0.1665, 0.5723], ["O", "8b", 0.25, 0.25, 0.2745], ["O", "8c", 0, 0.0433, 0.6343], ["O", "8c", 0, 0.1223, 0.6348], ["O", "8c", 0, 0.203, 0.6042], ["O", "8d", 0.2185, 0, 0.8826], ["O", "16e", 0.2412, 0.0827, 0.876], ["O", "16e", 0.242, 0.1597, 0.8646]], "relaxed_in": "r²SCAN+U (U = 2.5 eV on Fe and 1.4 eV on Ti)", "starting_structure": "a calculated one from the Materials Project"}, "ground_state": {"method": "r²SCAN+U", "program": "dft", "energy_above_hull_meV_per_atom": 49, "magnetic_order": "antiferromagnetic"}, "notes_on_the_results": {"notes": ["Every transition is moved up by 0.31 eV, which makes the least direct gap 1.18 eV, as in HSE06. The band gap in HSE06 is 1.11 eV, and without phonons nothing is absorbed between the two.", "The transition across r²SCAN+U's least direct gap is forbidden or nearly so: its Kane energy 2|p|²/m is under 0.01 eV. The first transition at that point whose mean Kane energy is 1 eV or more lies 2.65 eV higher.", "Direct absorption that is under 1 per μm, but can still matter in a thick piece, begins at the least direct gap of 1.18 eV.", "Some polarisation reaches 1 per μm at 2.49 eV, and at 3.34 eV all of them do, a spread of 0.86 eV. By axis, it is first reached at 2.49 eV along a, 2.84 eV along b and 3.22 eV along c. In between, the strongest absorption falls back to 0.81 per μm, at 3.08 eV.", "Up to 8 eV, the mean ε₂, smoothed by 0.1 eV, has peaks of 9.6 at 5.3 eV and 8.7 at 7.1 eV.", "Light of 589 nm lies above the direct gap, so the index there is the real part of a complex one, which we haven't tested and which can change fast with the wavelength. The mean index rises by 0.0946 from 656 to 486 nm, for an Abbe number of 16.3, which doesn't count, since the crystal absorbs at or near those wavelengths.", "Sunlight (AM1.5G) offers 44.1 mA/cm² above the band gap of 1.11 eV, of which a film 500 nm thick on a mirror, with no reflection at its front, absorbs 9.5 by direct transitions. With only the radiative loss of a perfect absorber with that gap, a film's efficiency would be 6.7%."]}, "run_times": {"this_property": ["HSE06 single point with band energies, 2 runs (58 atoms, 9 k-points, bands at 6 k-points, spin-polarised): 3.0 to 6.5 min each on 32 vCPUs.", "PBEsol+U single point, 2 runs (58 atoms, 9 k-points, spin-polarised): 24 to 49 s each on 4 vCPUs (AMD EPYC).", "PBEsol+U search for the lowest filling of the orbitals (58 atoms, 9 k-points, spin-polarised, light settings): 2.1 min on 16 vCPUs (AMD EPYC).", "r²SCAN+U single point with independent-particle optics (58 atoms, 80 k-points, 40-point k-mesh for the optics, 480 bands, k·p interpolation between the k-points, spin-polarised): 6.2 min on 16 vCPUs (AMD EPYC).", "r²SCAN+U single point with independent-particle optics (58 atoms, 80 k-points, 1 k-point for the optics, 123 empty bands, spin-polarised): 10 min on 16 vCPUs (AMD EPYC).", "Together these used 10 vCPU-hours."]}}